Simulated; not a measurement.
{"formula": "Zr2FePtBi2", "space_group": "I-42d", "property": "orbital make-up of the electronic states", "method": {"name": "r²SCAN, with Löwdin's projections of the states", "program": "our DFT code", "known_error": "In our tests on 61 crystals, our DFT code and VASP agreed within 0.05 eV on a centre and 1 point on a share nine times in ten, but another choice of orbitals often changes a share by 10 to 60% of itself, and typically moves a centre by 0.1 eV, or by 0.3 for an early metal's d and 0.7 for a metal's p."}, "notes": ["Our DFT code projects the states on free atoms' orbitals, made orthogonal by Löwdin's method, and our own script averages over energy, so counts and shares are approximate.", "A shell's centre is the mean energy of the middle 80% of its filled states, over all its element's atoms, and its marks are the means around their 10% and 90% points. Its count includes its share of the bonds, so a formally empty shell has one too.", "Energies are from the valence-band top, and states are counted down to −12 eV, or −17 for Zr 4d, Bi 6s and Bi 6p. A shell may have gaps between its marks, so its centre is a mean and needn't be a level. Weight in a distant band can pull a mark far out, and the centre too.", "The shares of the highest filled and the lowest empty state are means over any states that are degenerate with them. Those within 0.3 eV can differ, since a flatter band nearby can outweigh that state.", "The rest of the states lies in shells that aren't named, such as most elements' outer s, or in no orbital, as between the atoms. At the lowest empty state it is so large that the named shells are a poor description. Most metals' empty p shells aren't projected on, so their neighbours' counts and shares take in part of that weight.", "These states are calculated without spin–orbit coupling, which would split Bi 6p and Pt 5d.", "The remaining notes are on the crystal's structure and ground state.", "r²SCAN puts the magnetic metals Cr, Fe and Co too low in energy beside many of their compounds, so one that has been made can seem unstable, most of all where that element is among its competing phases."], "caution": "The crystal's structure or ground state is in some doubt; see the notes after the results.", "values": {"filled_shells": {"Zr 4d": {"electrons_per_atom": 3.1, "centre_eV": -2.12, "lower_mark_eV": -5.9, "upper_mark_eV": -0.5}, "Fe 3d": {"electrons_per_atom": 7.2, "centre_eV": -0.93, "lower_mark_eV": -2.4, "upper_mark_eV": -0.3}, "Pt 5d": {"electrons_per_atom": 8.9, "centre_eV": -4.08, "lower_mark_eV": -5.1, "upper_mark_eV": -2.3}, "Bi 6s": {"electrons_per_atom": 1.6, "centre_eV": -11.68, "lower_mark_eV": -12.1, "upper_mark_eV": -8.8}, "Bi 6p": {"electrons_per_atom": 3.6, "centre_eV": -3.47, "lower_mark_eV": -5.6, "upper_mark_eV": -1.3}}, "shares_within_0.3_eV_of_the_valence_band_top_percent": {"Fe 3d": 64, "Zr 4d": 19, "Bi 6p": 8, "Pt 5d": 1, "the rest": 7}, "shares_within_0.3_eV_of_the_conduction_band_bottom_percent": {"Fe 3d": 38, "Zr 4d": 30, "Bi 6p": 11, "Pt 5d": 7, "Bi 6s": 6, "the rest": 8}, "shares_of_the_highest_filled_state_percent": {"Fe 3d": 71, "Zr 4d": 12, "Bi 6p": 7, "Pt 5d": 2, "Bi 6s": 1, "the rest": 8}, "shares_of_the_lowest_empty_state_percent": {"Bi 6s": 42, "Bi 6p": 7, "Fe 3d": 2, "Zr 4d": 2, "the rest": 47}}, "structure": {"cell": {"a": 6.374, "c": 12.62}, "sites": [["Zr", "8d", 0.2437, 0.25, 0.125], ["Fe", "4a", 0, 0, 0], ["Pt", "4b", 0, 0, 0.5], ["Bi", "8d", 0.7707, 0.25, 0.125]], "relaxed_in": "r²SCAN", "starting_structure": "a calculated one from the Open Quantum Materials Database"}, "ground_state": {"method": "r²SCAN", "program": "our DFT code", "energy_above_hull_meV_per_atom": 71, "magnetic_order": "none"}, "notes_on_the_results": {"notes": ["The remaining notes are on the crystal's structure and ground state.", "Spin–orbit coupling narrows the gap in r²SCAN little, if at all. In our tests on such compounds of Pb, Bi or Po, that gap was typically 20 to 30% narrower than HSE06's, which may itself be too wide."]}, "run_times": {"this_property": ["Our DFT code, r²SCAN single point with density of states (12 atoms, 5×5×5 k-mesh, 10×10×10 k-mesh for the density of states): 33 s on 16 vCPUs (AMD EPYC)."]}}